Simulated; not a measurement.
{"compound": "Ni(C6H14NO)2", "formula": "C12H28N2NiO2", "g_per_mol": 291.1, "ligands_with_charges_guessed_from_their_bond_lengths": {"C6H14NO": "CN(C)C(C)(C)C[O-], bound by 1 N and 1 O"}, "crystal": "The start is a measured structure (at 150 K, Wilson et al., 2021, doi:10.1039/D1RA03263A; COD 7243106). As it's used here, it's in Pbca and is made of molecules, with 4 C12H28N2NiO2 in a primitive cell.", "method": "Plane-wave PAW DFT in VASP 6.6.1, at 520 eV, without spin–orbit coupling. rev-vdW-DF2 relaxed the crystal, with its cell and in its starting symmetry unless a mode at Γ proved clearly unstable, and the free molecule. r²SCAN-D4, r²SCAN+rVV10 and, in all but the dearest crystals, PBE0-D4 are single points on those structures. The compound is taken to stay this crystal and to evaporate whole: melting, other crystal forms, the loss of a ligand and decomposition weren't calculated, so a value doesn't show that it can be sublimed. Each molecule is in a cube that keeps it over 9 Å from its images, with a dipole correction. The crystal's k-mesh is 2×2×1 for its energies, in a primitive cell of 7.2×10.6×17.7 Å, and repeats over at least 10.5 Å for its relaxation. PBE0's exact exchange is cut off at 7 Å in both phases. No larger or smaller molecule was tried in the vapour. Every method shares rev-vdW-DF2's harmonic vibrations. The crystal has no thermal expansion or disorder, which overstates the entropy of sublimation and the pressure. The gas is ideal, with one conformer and any mirror image. Above its melting point the real pressure is the liquid's, which is lower. The vibrations come from finite differences, of 0.015 Å in the gas and 0.015 Å in the crystal, in a cell of 360 atoms at one k-point, with Phonopy and no dipole–dipole correction. Imaginary modes count as real, and none as under 8 cm⁻¹. By our own approximation, each group that can turn has a weak further spring, so that its entropy tends to a free rotor's and doesn't grow without limit.", "known_errors": ["In a check against measurements, rev-vdW-DF2 met our marks for enthalpies and temperatures, but missed our mark for changes between like compounds. They're mostly halides, carbonyls, cyclopentadienyls and β-diketonates, with no amide or alkoxide. Some vibrations, single points and gases' shapes were redone after its first scores.", "On 69 measured crystals the enthalpy's mean error was 13% in rev-vdW-DF2, 13% in r²SCAN-D4, 19% in r²SCAN+rVV10 and 11% in PBE0-D4, with biases of +8%, +3%, +17% and +3%. Part of that is the measurements', as two of one compound differ by 13% on average, in the 39 that have several. In rev-vdW-DF2 the change between 92 like pairs was off by 14 kJ/mol (81% of its mean size), with the right sign in 40 of the 53 changes of 10 kJ/mol or more.", "On 29, the kelvins at which a measured pressure is reached were off by 8%, 12%, 8% and 12%, in that order of methods, and the pressures by a mean 1.0, 1.6, 1.0 and 1.7 powers of ten. For the 16 metal-organics, hypothetical packings included, log10 of the calculated pressure over the measured one averaged +1.2, +1.9, +0.1 and +2.4, and 9 M(acac)3's entropies of sublimation were 12 to 20% too high, which r²SCAN+rVV10's high enthalpies offset.", "Hypothetical packings were off by 24% in 25 enthalpies and 15% in 6 temperatures, in rev-vdW-DF2. The worst temperature, ZrBr4's, was off by -44%.", "A second DFT program, our DFT code, repeated 44 early crystals' static energies on the same structures. It differed by a mean 1.5% in r²SCAN+rVV10, but was always lower in rev-vdW-DF2: by 4 to 7% for compounds with carbon, and by up to 18% for halides.", "In small crystals, 680 eV (six tested) or finer grids (five) moved the static energies by 0.6% at most. Another 3 Å on the least vacuum and the mesh's least repeat (eleven) moved them by up to 0.3%, or 2% in SbI3. A larger cell for the vibrations moved six crystals' entropies by up to 1.6%, and their lowest optical modes by up to 7%, but in 39 whose first cell had forces of over 0.04 eV/Å it moved the entropy by up to 6%, and in 17 of those a low mode by 10 to 58%. ", "For a random 30 early molecules of over 35 atoms, a longer search of the gas's shapes, from another seed, gained at most 0.6 kJ/mol (0.3% of the static energy). "], "spin": {"net_unpaired_electrons": "0", "about": "The lowest that was found in r²SCAN, for the molecule in its starting shape. It's held in both phases, with the crystal's molecules parallel.", "others_in_kJ_per_mol_above_it": {"2": 47}}, "sublimation": [{"change": "Ni(C6H14NO)2, crystal → Ni(C6H14NO)2, gas", "static_energy_kJ_per_mol": {"rev-vdW-DF2": 128.2, "r²SCAN-D4": 119.1, "r²SCAN+rVV10": 136.9, "PBE0-D4": 109.9, "range": "27.0 kJ/mol, 22% of their mean size"}, "enthalpy_at_298_K_kJ_per_mol": {"rev-vdW-DF2": 123.4, "r²SCAN-D4": 114.3, "r²SCAN+rVV10": 132.1, "PBE0-D4": 105.1, "range": "27.0 kJ/mol, 23% of their mean size"}, "entropy_at_298_K_and_1_bar_J_per_mol_K": 223, "zero_point_change_kJ_per_mol": -3.4}], "vapour_pressure_over_the_crystal": {"°C": [25, 125, 175, 225], "log10_Pa": {"r²SCAN-D4": [-3.4, 1.6, 3.2, 4.6], "r²SCAN+rVV10": [-6.5, -0.7, 1.2, 2.7], "PBE0-D4": [-1.8, 2.8, 4.3, 5.5]}, "K_at_which_it_is_133_Pa_(1_Torr)": {"rev-vdW-DF2": 446, "r²SCAN-D4": 413, "r²SCAN+rVV10": 478, "PBE0-D4": 379, "range": "99 K, 23% of their mean size"}}, "parts_of_the_first_static_energy_kJ_per_mol": {"parting_the_rigid_molecules_in_rev-vdW-DF2": 133.7, "their_relaxing_in_the_gas_in_rev-vdW-DF2": -5.5, "the_D4_term_of_r²SCAN-D4": 72.4, "the_D4_term_of_PBE0-D4": 115.6}, "in_rev-vdW-DF2": {"mean_bonds_Å": {"measured": {"Ni–O": 1.843, "Ni–N": 1.955}, "relaxed_crystal": {"Ni–O": 1.856, "Ni–N": 1.949}, "gas": {"Ni–O": 1.847, "Ni–N": 1.944}}, "crystal": {"density_g_per_cm3": 1.428, "short_contacts_between_molecules_Å": {"O···H": 2.32, "H···H": 2.06, "C···H": 2.63, "Ni···C": 4.27}, "lowest_optical_modes_at_Γ_cm-1": "25 37 42 47 50 53 54 54 60 61 63 64", "space_group": "Pbca", "hall_symbol": "-P 2ac 2ab", "cell_Å_and_degrees": [7.239, 10.59, 17.663, 90.0, 90.0, 90.0], "fractional_sites": "Ni 0.0000 0.5000 0.0000; O 0.9209 0.3370 0.0207; N 0.0413 0.4485 0.8954; C 0.7155 0.3759 0.8790; C 0.9706 0.2544 0.8150; C 0.9433 0.2568 0.9577; C 0.0017 0.5493 0.8399; C 0.2413 0.4178 0.8888; C 0.9171 0.3324 0.8845; H 0.6851 0.4465 0.9232; H 0.6830 0.4166 0.8232; H 0.6238 0.2945 0.8891; H 0.1085 0.2115 0.8208; H 0.8703 0.1771 0.8080; H 0.9676 0.3102 0.7623; H 0.0811 0.2099 0.9576; H 0.8377 0.1802 0.9588; H 0.0205 0.5141 0.7815; H 0.0970 0.6278 0.8508; H 0.8607 0.5844 0.8473; H 0.3200 0.4989 0.9105; H 0.2787 0.4025 0.8287; H 0.2768 0.3327 0.9212"}, "gas": {"Ni(C6H14NO)2": {"search": "The learned potential OrbMol-v2 relaxed 16 shaken starts, with any groups turned, and no other isomer tried. DFT relaxed the shape that it has in the crystal's start, and the potential's lowest. They ended within 0.3 kJ/mol.", "ligand_atoms_at_bonding_distance": "Ni has 2 N and 2 O", "dipole_D": 0.0, "symmetry_within_0.3_Å": {"symmetry_number": 1}, "lowest_modes_cm-1": "36 50 69 131 157 172 190 204 205 208 223 225", "structure_Å": "Ni 0.000 0.000 0.000; O -0.689 0.368 -1.673; O 0.689 -0.368 1.673; N 1.607 0.974 -0.498; N -1.607 -0.974 0.498; C 0.464 3.037 -1.349; C 2.472 2.179 -2.582; C -0.464 -3.037 1.349; C -2.472 -2.179 2.582; C 0.305 0.846 -2.528; C -0.305 -0.846 2.528; C 2.144 1.811 0.602; C 2.605 -0.094 -0.770; C -2.144 -1.811 -0.602; C -2.605 0.094 0.770; C 1.247 1.785 -1.756; C -1.247 -1.785 1.756; H -0.367 2.771 -0.679; H 1.100 3.793 -0.866; H 0.037 3.489 -2.257; H 3.208 2.745 -1.990; H 2.974 1.306 -3.025; H 2.150 2.831 -3.409; H 0.367 -2.771 0.679; H -1.100 -3.793 0.866; H -0.037 -3.489 2.257; H -2.974 -1.306 3.025; H -2.150 -2.831 3.409; H -3.208 -2.745 1.990; H 0.904 0.024 -2.991; H -0.148 1.408 -3.372; H -0.904 -0.024 2.991; H 0.148 -1.408 3.372; H 3.055 2.344 0.275; H 2.372 1.149 1.444; H 1.390 2.532 0.934; H 2.279 -0.713 -1.614; H 2.673 -0.717 0.131; H 3.598 0.338 -0.992; H -2.372 -1.149 -1.444; H -1.390 -2.532 -0.934; H -3.055 -2.344 -0.275; H -2.673 0.717 -0.131; H -3.598 -0.338 0.992; H -2.279 0.713 1.614"}}}, "run_times": ["r²SCAN single point on a molecule, to choose its spin, in VASP, 2 runs (45 atoms): 134 to 138 s each on 16 vCPUs (AMD EPYC).", "rev-vdW-DF2 relaxation of a crystal and its cell in VASP (180 atoms): 731 s on 16 vCPUs (AMD EPYC).", "rev-vdW-DF2 force constants of a crystal by finite differences in VASP, 20 runs (360 atoms): 2,381 to 5,185 s each on 32 vCPUs (AMD EPYC, Intel Xeon).", "phonons and free energies from the force constants, in Phonopy, 2 runs (180 atoms): 7 s each on 4 vCPUs (AMD EPYC).", "single points on a crystal, up to r²SCAN+rVV10, in VASP (180 atoms): 713 s on 16 vCPUs (AMD EPYC).", "single points on a crystal, up to PBE0, in VASP (180 atoms): 2,893 s on 16 vCPUs (Intel Xeon).", "rev-vdW-DF2 single point on a molecule in its crystal's shape, in VASP (45 atoms): 119 s on 16 vCPUs (AMD EPYC).", "a search of a molecule's shapes, with the learned potential OrbMol-v2 (45 atoms): 32 s on 8 vCPUs (Intel Xeon).", "rev-vdW-DF2 relaxation of a molecule in VASP, 2 runs (45 atoms): 490 to 534 s each on 16 vCPUs (AMD EPYC, Intel Xeon).", "rev-vdW-DF2 force constants of a molecule by finite differences in VASP, 4 runs (45 atoms): 1,476 to 2,342 s each on 16 vCPUs (AMD EPYC, Intel Xeon).", "single points on a molecule, up to r²SCAN+rVV10, in VASP (45 atoms): 343 s on 16 vCPUs (AMD EPYC).", "single points on a molecule, up to PBE0, in VASP (45 atoms): 329 s on 16 vCPUs (Intel Xeon)."]}